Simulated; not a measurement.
{"formula": "Ba10MnRu4O20", "space_group": "I4/mmm", "property": "electric field gradients and quadrupole couplings", "method": {"name": "r²SCAN+U (U = 1.7 eV on Mn)", "program": "dft", "known_error": "In our tests on 74 crystals, none a known magnet or with a U, 83 quadrupole couplings lay typically 10% from the measured ones, but small ones can be far off, and in four salts with nearly degenerate d orbitals Fe's Mössbauer splittings were mostly 1.6 to 3 times too large."}, "notes": ["The gradients are for atoms at rest. Vzz is the tensor's principal value of largest size. A coupling is the size of eQVzz/h, for the isotope's tabulated quadrupole moment Q (Stone, IAEA, INDC(NDS)-0833, 2021). A site's number counts its element's sites in the structure's order.", "The gradients are those of the magnetic state, whose order, uneven filling of the orbitals or slight distortion can give a site a gradient or an asymmetry that the structure's symmetry forbids. Where it makes a site's atoms differ, the largest is given. An NQR line leaves out the hyperfine field of that order, which would split it.", "The remaining notes are on the crystal's structure and ground state.", "r²SCAN+U can choose the wrong magnetic order, or give one to a crystal that really has none."], "caution": "Some of these results are doubtful; see the notes after them.", "structure": {"cell": {"a": 4.009, "c": 66.518}, "sites": [["Ba", "4e", 0, 0, 0.0692], ["Ba", "4e", 0, 0, 0.1283], ["Ba", "4e", 0, 0, 0.2711], ["Ba", "4e", 0, 0, 0.3293], ["Ba", "4e", 0, 0, 0.4727], ["Mn", "2a", 0, 0, 0], ["Ru", "4e", 0, 0, 0.1998], ["Ru", "4e", 0, 0, 0.4006], ["O", "4c", 0, 0.5, 0], ["O", "4e", 0, 0, 0.0298], ["O", "4e", 0, 0, 0.169], ["O", "4e", 0, 0, 0.2305], ["O", "4e", 0, 0, 0.3701], ["O", "4e", 0, 0, 0.4304], ["O", "8g", 0, 0.5, 0.0995], ["O", "8g", 0, 0.5, 0.1998]], "relaxed_in": "r²SCAN+U (U = 1.7 eV on Mn)", "starting_structure": "a guess, made by putting other elements into another crystal's structure, and relaxing or resizing it with learned potentials"}, "values": {"sites": {"Ba1": {"Vzz_1e21_V_per_m2": -4.85, "asymmetry": 0.0, "isotope": "137Ba", "quadrupole_coupling_size_MHz": 27.7, "highest_NQR_line_MHz": 13.8}, "Ba2": {"Vzz_1e21_V_per_m2": -1.34, "asymmetry": 0.0, "isotope": "137Ba", "quadrupole_coupling_size_MHz": 7.64, "highest_NQR_line_MHz": 3.82}, "Ba3": {"Vzz_1e21_V_per_m2": -0.53, "asymmetry": 0.0, "isotope": "137Ba", "quadrupole_coupling_size_MHz": 3.04, "highest_NQR_line_MHz": 1.52}, "Ba4": {"Vzz_1e21_V_per_m2": null}, "Ba5": {"Vzz_1e21_V_per_m2": 4.71, "asymmetry": 0.0, "isotope": "137Ba", "quadrupole_coupling_size_MHz": 26.9, "highest_NQR_line_MHz": 13.4}, "Mn": {"Vzz_1e21_V_per_m2": -0.73, "asymmetry": 0.0, "Vzz_axis": "along c (towards a neighbouring O)", "isotope": "55Mn", "quadrupole_coupling_size_MHz": 5.82, "highest_NQR_line_MHz": 1.75}, "Ru1": {"Vzz_1e21_V_per_m2": -7.04, "asymmetry": 0.0, "isotope": "101Ru", "quadrupole_coupling_size_MHz": 78.3, "highest_NQR_line_MHz": 23.5}, "Ru2": {"Vzz_1e21_V_per_m2": -6.15, "asymmetry": 0.0, "isotope": "101Ru", "quadrupole_coupling_size_MHz": 68.4, "highest_NQR_line_MHz": 20.5}, "O1": {"Vzz_1e21_V_per_m2": 11.6, "asymmetry": 0.14, "isotope": "17O", "quadrupole_coupling_size_MHz": 7.19, "highest_NQR_line_MHz": 2.15}, "O2": {"Vzz_1e21_V_per_m2": 6.32, "asymmetry": 0.0, "isotope": "17O", "quadrupole_coupling_size_MHz": 3.92, "highest_NQR_line_MHz": 1.17}, "O3": {"Vzz_1e21_V_per_m2": 6.89, "asymmetry": 0.0, "isotope": "17O", "quadrupole_coupling_size_MHz": 4.26, "highest_NQR_line_MHz": 1.28}, "O4": {"Vzz_1e21_V_per_m2": 6.93, "asymmetry": 0.0, "isotope": "17O", "quadrupole_coupling_size_MHz": 4.29, "highest_NQR_line_MHz": 1.29}, "O5": {"Vzz_1e21_V_per_m2": 5.89, "asymmetry": 0.0, "isotope": "17O", "quadrupole_coupling_size_MHz": 3.64, "highest_NQR_line_MHz": 1.09}, "O6": {"Vzz_1e21_V_per_m2": 6.61, "asymmetry": 0.0, "isotope": "17O", "quadrupole_coupling_size_MHz": 4.09, "highest_NQR_line_MHz": 1.23}, "O7": {"Vzz_1e21_V_per_m2": 11.0, "asymmetry": 0.01, "isotope": "17O", "quadrupole_coupling_size_MHz": 6.83, "highest_NQR_line_MHz": 2.05}, "O8": {"Vzz_1e21_V_per_m2": 10.5, "asymmetry": 0.01, "isotope": "17O", "quadrupole_coupling_size_MHz": 6.52, "highest_NQR_line_MHz": 1.96}}}, "ground_state": {"method": "r²SCAN+U", "program": "dft", "energy_above_hull_meV_per_atom": 14, "magnetic_order": "ferromagnetic", "kind_of_order_is_decided_in_this_method": false}, "notes_on_the_results": {"notes": ["In 10²¹ V/m², Vzz comes out as −0.19 (asymmetry 0.00) at Ba4. That isn't given as a value, since it changes much with the k-points.", "At Mn, a coarser mesh of k-points changes the gradient by 12%.", "By Löwdin's projections, Mn's d orbitals hold 5.01 electrons, and dxy + dx²−y² − (dxz + dyz)/2 − dz² is +0.07, with z along the axis of Vzz. These counts move charge from anions to cations, so they compare only between sites with like neighbours, and to about 0.03 electron. A positive imbalance makes Vzz more positive, but uneven p orbitals, which aren't counted, often outweigh it.", "At Ba1, Ba2, Ba3, Ba5, Ru1, Ru2, O1, O2, O3, O4, O5, O6, O7 and O8, a coarser mesh of k-points may change the gradient by up to a quarter, or by 0.04 × 10²¹ V/m² where it is small.", "The remaining notes are on the crystal's structure and ground state.", "The magnetic order is undecided, since the lowest states are too close to rank with confidence.", "The electrons with a U may settle in several states, and this is the lowest that a search found in this cell.", "The crystal comes out as a metal with its U, which suits insulators: a U favours moments, and an order of charges or orbitals that would open a gap can be missed.", "The ground state leaves out spin–orbit coupling, which is strong on Ru, and can change or remove the moments, and with them the order and any gap."]}, "run_times": {"this_property": ["r²SCAN+U single point with electric field gradients, 2 runs (35 atoms, spin-polarised): 2.7 min (121 k-points) and 3.3 min (225 k-points) on 16 vCPUs (AMD EPYC).", "r²SCAN+U single point (35 atoms, 392 k-points, spin-polarised): 6.5 min on 16 vCPUs (AMD EPYC).", "Together these used 3.3 vCPU-hours."]}}